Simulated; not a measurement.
{"formula": "RhPtZn6", "space_group": "Pmm2", "property": "orbital make-up of the electronic states", "method": {"name": "r²SCAN, with Löwdin's projections of the states", "program": "our DFT code", "known_error": "In our tests on 61 crystals, our DFT code and VASP agreed within 0.05 eV on a centre and 1 point on a share nine times in ten, but another choice of orbitals often changes a share by 10 to 60% of itself, and typically moves a centre by 0.1 eV, or by 0.3 for an early metal's d and 0.7 for a metal's p."}, "notes": ["Our DFT code projects the states on free atoms' orbitals, made orthogonal by Löwdin's method, and our own script averages over energy, so counts and shares are approximate.", "A shell's centre is the mean energy of the middle 80% of its filled states, over all its element's atoms, and its marks are the means around their 10% and 90% points. Its count includes its share of the bonds, so a formally empty shell has one too.", "In our tests against measurement (in arXiv:1505.05245 and arXiv:2007.11150), r²SCAN put the d states of Zn and Cd 1.6 to 3.2 eV too high.", "Energies are from the Fermi level, and states are counted down to −12 eV, or −17 for Zn 3d. A shell may have gaps between its marks, so its centre is a mean and needn't be a level. Weight in a distant band can pull a mark far out, and the centre too.", "Densities of states are of both spins, and are converged to about 5%, except beside narrow peaks and in dips. Those at the Fermi level are averaged over about 0.1 eV, so beside a steep edge they take in its tail.", "These states are calculated without spin–orbit coupling, which would split Pt 5d."], "caution": "Some of these results are doubtful; see the notes after them.", "structure": {"cell": {"a": 4.31, "b": 5.291, "c": 4.827}, "sites": [["Rh", "1a", 0, 0, 0], ["Pt", "1d", 0.5, 0.5, 0.3359], ["Zn", "1b", 0, 0.5, 0.0219], ["Zn", "1c", 0.5, 0, 0.3044], ["Zn", "2g", 0, 0.2419, 0.5101], ["Zn", "2h", 0.5, 0.2513, 0.8292]], "relaxed_in": "r²SCAN", "starting_structure": "a calculated one from the Open Quantum Materials Database"}, "values": {"filled_shells": {"Rh 4d": {"electrons_per_atom": 8.9, "centre_eV": -2.46, "lower_mark_eV": -5.0, "upper_mark_eV": -1.1}, "Pt 5d": {"electrons_per_atom": 9.4, "centre_eV": -3.76, "lower_mark_eV": -6.4, "upper_mark_eV": -2.2}, "Zn 3d": {"electrons_per_atom": 10.0, "centre_eV": -7.69, "lower_mark_eV": -8.3, "upper_mark_eV": -7.0}}, "states_at_the_fermi_level_per_eV_per_atom": 0.3, "mean_states_per_eV_per_atom_in_ranges_from_the_fermi_level": {"−1.5 to 0 eV": 0.33, "−0.3 to 0 eV": 0.33, "0 to 0.3 eV": 0.27, "0 to 1.5 eV": 0.26}, "shares_at_the_fermi_level_percent": {"Rh 4d": 20, "Pt 5d": 9, "Zn 3d": 2, "the rest": 69}, "states_at_the_fermi_level_per_eV_per_atom_of_its_element": {"Rh 4d": 0.48, "Pt 5d": 0.21, "Zn 3d": 0.007}}, "ground_state": {"method": "r²SCAN", "program": "our DFT code", "energy_above_hull_meV_per_atom": 24, "magnetic_order": "none"}, "notes_on_the_results": {"notes": ["Within 1.5 eV of the Fermi level the density of states, per eV and atom and averaged over about 0.1 eV, is highest (0.42) at the lower end of that range. Within 1.5 eV of the Fermi level it is lowest (0.24) at +1.20 eV.", "The rest of the states lies in shells that aren't named, such as most elements' outer s, or in no orbital, as between the atoms. At the Fermi level it is so large that the named shells are a poor description. Most metals' empty p shells aren't projected on, so their neighbours' counts and shares take in part of that weight."]}, "run_times": {"this_property": ["Our DFT code, r²SCAN single point with density of states (8 atoms, 448 k-points, 2,730-point k-mesh for the density of states): 49 s on 16 vCPUs (Intel Xeon)."]}}